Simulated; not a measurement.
{"formula": "C12H20AuF6N4Sb", "space_group": "P-1", "property": "spin–orbit splittings at the band edges", "method": {"name": "r²SCAN with spin–orbit coupling", "program": "dft", "known_error": "In our tests on 11 semiconductors with no atom heavier than tellurium, r²SCAN's split-off energies were typically 5% under the measured ones (in Carrier and Wei, arXiv:cond-mat/0403409), while its gaps are usually too narrow, and its spin splittings have had only one test against measurement (Sakano et al., arXiv:1205.3005)."}, "notes": ["The bands, and so the gap, were made self-consistent with spin–orbit coupling, with no atom moved.", "The crystal has an inversion, which with time reversal keeps every level twofold, so no band's spins are split.", "Coordinates of k are in the reciprocal axes of the conventional cell.", "The remaining notes are on the crystal's structure and ground state.", "In a crystal of molecules, the gap in r²SCAN+rVV10 was typically 35 to 45% narrower than by G₀W₀ in our tests."], "values": {"r²SCAN_gap_without_the_coupling_eV": 3.49, "r²SCAN_gap_with_the_coupling_eV": 3.42, "valence_top_at": "near k = (0.5, 0, 0.33)", "conduction_bottom_at": "zone-boundary point k = (0, 0, 0.5)", "valence_spin_splitting_meV": 0, "valence_spin_splitting_coefficient_α_eV_Å": 0, "conduction_spin_splitting_meV": 0, "conduction_spin_splitting_coefficient_α_eV_Å": 0}, "structure": {"cell": {"a": 7.155, "b": 7.652, "c": 8.169, "alpha": 87.02, "beta": 82.48, "gamma": 70.91}, "sites": [["N", "2i", 0.1162, 0.7337, 0.9339], ["N", "2i", 0.2014, 0.5958, 0.0399], ["H", "2i", 0.0373, 0.287, 0.4081], ["H", "2i", 0.0004, 0.9115, 0.6636], ["H", "2i", 0.2569, 0.502, 0.2758], ["H", "2i", 0.0346, 0.6934, 0.2643], ["H", "2i", 0.193, 0.7519, 0.5364], ["H", "2i", 0.3095, 0.3742, 0.6946], ["H", "2i", 0.2889, 0.2076, 0.1226], ["H", "2i", 0.2718, 0.7268, 0.2302], ["H", "2i", 0.5043, 0.2723, 0.1134], ["H", "2i", 0.5337, 0.845, 1.0547], ["Au", "1a", 0, 0, 0], ["Sb", "1f", 0.5, 0, 0.5], ["C", "2i", 0.0719, 0.7655, 0.6362], ["C", "2i", 0.1496, 0.6586, 0.7832], ["C", "2i", 0.1901, 0.6324, 0.2134], ["C", "2i", 0.2588, 0.4714, 0.7943], ["C", "2i", 0.2891, 0.4349, 0.9584], ["C", "2i", 0.393, 0.2586, 0.0399], ["F", "2i", 0.2642, 0.0644, 0.6506], ["F", "2i", 0.3634, 0.9471, 0.3351], ["F", "2i", 0.4341, 0.2502, 0.4278]], "relaxed_in": "r²SCAN+rVV10", "starting_structure": "a measured one from the Crystallography Open Database"}, "ground_state": {"method": "r²SCAN+rVV10", "program": "dft", "energy_above_hull_meV_per_atom": 200, "magnetic_order": "none"}, "notes_on_the_results": {"notes": ["Without the coupling, neither edge is a threefold level that lies clear of the other bands, so no split-off energy is given.", "The remaining notes are on the crystal's structure and ground state.", "Its volume ends 10% smaller than in the measured structure from which it began. The calculation leaves out thermal and zero-point expansion."]}, "run_times": {"this_property": ["r²SCAN single point, 2 runs (44 atoms): 5 s (24 k-points) and 14 s (120 k-points) on 16 vCPUs (AMD EPYC).", "r²SCAN single point with band energies, 3 runs (44 atoms, 24 k-points): from 15 s (bands at 30 k-points) to 32 s (bands at 117 k-points) on 16 vCPUs (Intel Xeon), summing to 71 s.", "r²SCAN+SOC single point with band energies (44 atoms, 24 k-points, with a search for the band edges over many further k-points): 43 s on 16 vCPUs (Intel Xeon).", "Together these used 35 vCPU-minutes."]}}